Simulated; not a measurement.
{"material": "amorphous SiO₂/largely crystalline HfO₂ with an oxide layer of 75% Mg and 25% Ta", "family": "dipole layers between amorphous silica and largely crystalline hafnia", "design": {"dopant": "Mg", "codopant": "Ta", "share": 25}, "added_cations_1e14_per_cm2": {"Mg": 5.44, "Ta": 1.81}, "method": "Learned potentials made this structure. NEP89 quenched the two films, and PET-MAD relaxed them, and then, with every mass set to 25 u, melted the middle of the stack at 5000 K, held it at 3200 K for 4.5 ps, cooled it to 1400 K in 9 ps and then to 100 K, and relaxed it. r²SCAN at 500 eV (PAW, Γ point, dipole correction) then relaxed it for up to 12 steps, towards 0.12 eV/Å. Atoms tagged 0 stayed where the potentials put them, and those tagged 2 moved as one body. The undoped stacks' and crystalline oxides' values were calculated beforehand in the DFT code, with the same PAW files. A threshold shift is the vacuum step of a blank, which is the same stack with a layer of HfO₂, less this stack's.", "check_against_measurements": "This method missed its check: for six elements, differences between mean shifts were 0.32 V off, where 0.25 was allowed and predicting no change gives 0.44. That supports a large change's direction, and not its size. The other quantities are unchecked.", "limits": "There is no silicon channel, gate metal or fixed charge, and the layer was put at the interface by hand. The potentials have no explicit long-range electrostatics. PET-MAD's energies favour large dipoles more than r²SCAN's do, so it probably exaggerates differences between layers. The slab's free faces can set its gap. The melt's height is fixed by an assumed volume for each oxide, which the added thickness mostly repeats.", "note": "This is one small glass. Its step scatters from glass to glass by 0.6 to 1.2 V, depending on the layer, so only the mean of many is a prediction. A state's shares are as the DFT code divides it among the atoms, and another division would give other shares.", "zero_of_the_shifts": "The blank only adds HfO₂ to HfO₂, which should shift nothing, yet its vacuum step lies 0.26 ± 0.05 V from that of the stack with no layer, for an unknown cause. So the zero of these shifts is unsure by about that much, and those from the blank were mostly more negative than the measured ones.", "threshold_shift_of_all_cells_V": {"mean": -0.267, "standard_error": 0.081, "cells": 128, "mean_from_the_stack_with_no_layer": -0.003}, "r2SCAN": {"vacuum_step_hafnia_less_silica_eV": -1.753, "slab_gap_eV": 3.382, "highest_filled_state_shares": {"O": 0.95, "Si": 0.03, "Hf": 0.0, "Ta": 0.0, "Mg": 0.02}, "lowest_empty_state_shares": {"O": 0.35, "Si": 0.0, "Hf": 0.13, "Ta": 0.51, "Mg": 0.0}, "threshold_shift_V": 0.113, "largest_force_left_eV_per_angstrom": 0.376, "dopants": {"Mg": {"effective_coordination_number": 4.0, "oxygen_bond_angstrom": 1.996, "share_of_its_oxygens_on_Si": 0.65, "share_of_its_oxygens_on_Hf": 0.45}, "Ta": {"effective_coordination_number": 4.53, "oxygen_bond_angstrom": 1.925, "share_of_its_oxygens_on_Si": 0.1, "share_of_its_oxygens_on_Hf": 0.9}}, "Si_O_Si_bridges": 40, "oxygens_on_one_Si": 16, "O_O_bonds": 0}, "HSE06_on_that_structure": {"vacuum_step_hafnia_less_silica_eV": -1.882, "slab_gap_eV": 4.546}, "structure_from_the_learned_potentials": {"cell_angstrom": [10.5, 10.5, 28.0], "elements": "O O Si O Si O Si O O O O Si O Si O O Si O O O O O O Si O O O O Si O O O Si Si Si O O Si O O Si O Si O O Si Si O O Si O Si Si O Si Si O O O O O O O O O O O Si O O Si Si O O Hf Hf O O O Hf Hf O O O O Hf Hf O Hf O Hf Hf O O O O O O O Hf Hf O O O O O O O O O Hf Hf O O O Hf Hf O O Hf O Hf O O O O Hf O Hf Hf O Hf Hf O O O O O Hf O Hf O O O O O Ta Mg O O Mg O O O O O Mg Mg O O Ta Mg Mg", "tags": "0000110011101101010100000011000010000101101100111010111101000110010010101112212211121221222121112122111121111221121212222122211122211222121212211111111111111111111", "positions_angstrom": [[2.664, 7.051, 7.263], [5.564, 3.476, 7.735], [6.219, 0.589, 6.765], [2.446, 10.055, 8.675], [8.21, 8.194, 15.256], [5.588, 5.045, 12.089], [6.163, 3.412, 6.234], [1.375, 8.033, 5.23], [0.797, 0.765, 11.382], [6.65, 6.044, 9.78], [10.269, 6.868, 12.079], [8.824, 4.387, 7.052], [4.199, 0.277, 15.482], [5.136, 1.454, 14.889], [7.292, 1.156, 7.877], [3.791, 10.45, 11.445], [5.41, 6.345, 5.741], [3.88, 7.174, 9.575], [6.736, 7.254, 5.431], [10.211, 10.449, 9.3], [0.376, 8.959, 7.482], [8.032, 5.595, 7.732], [9.531, 3.603, 8.292], [0.558, 3.048, 8.314], [3.46, 4.846, 8.313], [6.916, 9.828, 6.03], [8.224, 8.161, 16.874], [2.289, 0.766, 13.59], [0.179, 8.973, 5.884], [4.008, 6.889, 5.047], [3.392, 2.081, 8.335], [5.607, 4.732, 5.417], [1.185, 2.346, 11.365], [7.649, 8.38, 6.222], [3.836, 6.4, 8.19], [9.908, 4.815, 5.912], [5.872, 1.86, 5.768], [9.846, 0.227, 10.851], [5.21, 6.528, 7.339], [0.932, 8.292, 10.039], [9.052, 6.426, 13.067], [7.77, 8.082, 7.833], [6.267, 4.686, 10.634], [9.044, 7.123, 9.801], [9.162, 8.438, 5.585], [3.307, 0.58, 7.712], [7.802, 6.762, 8.822], [8.768, 1.397, 10.983], [0.356, 2.99, 12.556], [0.934, 4.253, 5.806], [5.08, 2.85, 15.766], [4.21, 3.451, 8.598], [8.269, 0.792, 15.193], [2.813, 2.453, 11.674], [0.929, 9.461, 8.874], [3.445, 1.072, 12.471], [0.987, 2.714, 5.185], [4.86, 3.777, 10.119], [1.383, 4.032, 7.336], [1.86, 5.415, 5.173], [4.829, 0.07, 7.461], [0.994, 3.001, 9.865], [6.692, 1.043, 14.957], [2.594, 0.757, 6.257], [7.766, 3.491, 6.253], [6.078, 1.764, 17.91], [0.278, 0.039, 5.377], [2.464, 6.873, 5.643], [9.448, 9.272, 11.463], [0.528, 1.597, 7.566], [10.04, 7.88, 10.828], [1.073, 1.298, 6.036], [8.487, 9.701, 14.793], [1.052, 5.846, 15.212], [8.988, 5.124, 18.904], [2.513, 8.698, 22.533], [1.042, 8.701, 21.139], [2.106, 1.946, 18.104], [9.013, 8.709, 20.932], [2.514, 1.696, 22.532], [9.04, 8.554, 18.776], [7.555, 9.964, 18.932], [7.485, 3.644, 10.727], [1.367, 10.449, 22.953], [7.619, 3.586, 18.602], [2.514, 5.194, 22.53], [10.43, 3.447, 21.417], [4.564, 3.479, 19.195], [7.767, 5.2, 22.517], [3.812, 6.947, 22.902], [5.176, 6.948, 21.427], [4.006, 1.569, 18.735], [3.81, 10.447, 22.908], [4.89, 7.994, 12.403], [5.426, 5.253, 17.344], [2.572, 5.462, 12.686], [9.013, 1.698, 20.935], [6.737, 7.451, 15.14], [1.045, 5.197, 21.134], [5.174, 10.448, 21.429], [3.797, 5.373, 18.819], [5.161, 8.582, 17.268], [2.718, 10.077, 18.104], [2.59, 7.176, 18.769], [3.759, 8.702, 20.947], [5.083, 6.928, 19.284], [10.267, 6.87, 19.318], [0.23, 8.72, 17.587], [4.893, 10.439, 19.414], [6.289, 8.699, 21.133], [5.178, 3.447, 21.426], [9.813, 4.643, 15.366], [10.306, 3.61, 19.258], [6.291, 1.696, 21.14], [9.971, 5.529, 17.168], [10.432, 6.948, 21.415], [1.196, 6.871, 17.312], [9.064, 6.952, 22.885], [6.621, 10.446, 22.951], [7.766, 8.7, 22.518], [9.017, 5.2, 20.932], [6.382, 7.14, 17.305], [1.366, 3.448, 22.953], [9.062, 10.451, 22.895], [3.763, 1.695, 20.946], [10.039, 0.128, 19.191], [0.928, 0.206, 17.691], [0.993, 0.208, 15.708], [7.768, 1.697, 22.522], [10.428, 10.451, 21.42], [3.811, 3.444, 22.902], [3.956, 8.693, 18.812], [8.062, 1.273, 18.728], [6.291, 5.2, 21.132], [6.622, 3.452, 22.948], [1.369, 6.946, 22.948], [2.36, 7.947, 16.053], [9.062, 3.45, 22.888], [2.572, 9.709, 14.985], [3.763, 5.194, 20.946], [5.776, 6.711, 13.337], [1.045, 1.699, 21.138], [6.623, 6.95, 22.946], [7.76, 4.148, 15.998], [9.267, 7.136, 14.576], [4.256, 6.272, 14.695], [2.501, 6.57, 14.138], [7.883, 2.157, 9.375], [9.095, 4.832, 13.427], [0.369, 3.125, 15.843], [1.043, 3.51, 17.705], [8.692, 1.073, 16.793], [7.712, 6.801, 18.809], [9.089, 1.713, 14.15], [7.642, 6.905, 12.545], [2.298, 8.342, 13.505], [3.775, 4.218, 11.86], [3.84, 8.577, 10.913], [2.249, 5.006, 17.667], [4.686, 1.77, 13.333], [6.348, 3.572, 17.067], [8.842, 2.918, 12.386], [0.602, 1.766, 14.332]]}, "structure_after_r2SCAN": {"cell_angstrom": [10.5, 10.5, 28.0], "elements": "O O Si O Si O Si O O O O Si O Si O O Si O O O O O O Si O O O O Si O O O Si Si Si O O Si O O Si O Si O O Si Si O O Si O Si Si O Si Si O O O O O O O O O O O Si O O Si Si O O Hf Hf O O O Hf Hf O O O O Hf Hf O Hf O Hf Hf O O O O O O O Hf Hf O O O O O O O O O Hf Hf O O O Hf Hf O O Hf O Hf O O O O Hf O Hf Hf O Hf Hf O O O O O Hf O Hf O O O O O Ta Mg O O Mg O O O O O Mg Mg O O Ta Mg Mg", "tags": "0000110011101101010100000011000010000101101100111010111101000110010010101112212211121221222121112122111121111221121212222122211122211222121212211111111111111111111", "positions_angstrom": [[2.664, 7.051, 7.263], [5.564, 3.476, 7.735], [6.219, 0.589, 6.765], [2.446, 10.055, 8.675], [8.114, 8.194, 14.944], [5.648, 4.983, 11.986], [6.163, 3.412, 6.234], [1.375, 8.033, 5.23], [0.684, 0.853, 11.602], [6.646, 6.044, 9.737], [10.331, 6.787, 12.003], [8.824, 4.387, 7.052], [4.408, -0.153, 15.085], [5.076, 1.264, 14.784], [7.292, 1.156, 7.877], [3.854, 10.531, 11.218], [5.41, 6.345, 5.741], [3.896, 7.18, 9.563], [6.736, 7.254, 5.431], [10.338, 10.497, 9.369], [0.376, 8.959, 7.482], [8.032, 5.595, 7.732], [9.531, 3.603, 8.292], [0.558, 3.048, 8.314], [3.46, 4.846, 8.313], [6.916, 9.828, 6.03], [8.05, 8.19, 16.55], [2.452, 0.595, 13.485], [0.179, 8.973, 5.884], [4.008, 6.889, 5.047], [3.392, 2.081, 8.335], [5.607, 4.732, 5.417], [1.16, 2.429, 11.404], [7.649, 8.38, 6.222], [3.836, 6.4, 8.19], [9.908, 4.815, 5.912], [5.872, 1.86, 5.768], [9.846, 0.212, 10.884], [5.21, 6.528, 7.339], [0.965, 8.261, 10.006], [9.044, 6.38, 12.936], [7.77, 8.082, 7.833], [6.295, 4.656, 10.529], [9.089, 7.095, 9.75], [9.162, 8.438, 5.585], [3.307, 0.58, 7.712], [7.814, 6.768, 8.808], [8.726, 1.346, 10.94], [0.32, 3.107, 12.578], [0.934, 4.253, 5.806], [4.65, 2.348, 15.987], [4.21, 3.451, 8.598], [8.242, 0.773, 14.976], [2.786, 2.437, 11.692], [0.956, 9.442, 8.866], [3.517, 1.04, 12.352], [0.987, 2.714, 5.185], [4.897, 3.714, 10.089], [1.383, 4.032, 7.336], [1.86, 5.415, 5.173], [4.829, 0.07, 7.461], [0.963, 2.963, 9.876], [6.702, 1.333, 14.979], [2.594, 0.757, 6.257], [7.766, 3.491, 6.253], [6.318, 1.445, 17.625], [0.278, 0.039, 5.377], [2.464, 6.873, 5.643], [9.491, 9.228, 11.438], [0.528, 1.597, 7.566], [10.081, 7.835, 10.787], [1.073, 1.298, 6.036], [8.185, 9.723, 14.443], [1.006, 5.438, 14.657], [9.017, 4.849, 18.399], [2.523, 8.406, 22.042], [1.052, 8.409, 20.648], [2.137, 1.471, 17.735], [9.023, 8.417, 20.441], [2.525, 1.404, 22.041], [9.042, 8.291, 18.332], [7.605, 9.757, 18.677], [7.523, 3.631, 10.603], [1.377, 10.157, 22.462], [7.506, 3.457, 18.347], [2.524, 4.902, 22.039], [10.441, 3.155, 20.926], [4.638, 3.206, 18.706], [7.778, 4.908, 22.026], [3.822, 6.655, 22.411], [5.187, 6.656, 20.936], [4.118, 1.373, 18.065], [3.821, 10.155, 22.416], [5.038, 8.198, 12.253], [5.458, 4.964, 16.863], [2.466, 5.349, 12.124], [9.024, 1.406, 20.444], [6.723, 7.302, 14.819], [1.056, 4.905, 20.643], [5.185, 10.156, 20.938], [3.822, 5.092, 18.318], [5.026, 8.234, 16.755], [2.642, 9.565, 17.086], [2.561, 6.853, 18.269], [3.769, 8.41, 20.456], [5.068, 6.695, 18.785], [10.281, 6.546, 18.813], [0.178, 8.378, 17.104], [4.715, 10.18, 18.863], [6.299, 8.407, 20.642], [5.188, 3.155, 20.935], [9.981, 4.091, 14.889], [10.252, 3.241, 18.772], [6.301, 1.404, 20.649], [10.014, 5.107, 16.65], [10.442, 6.656, 20.924], [1.146, 6.498, 16.838], [9.074, 6.66, 22.394], [6.631, 10.154, 22.46], [7.776, 8.408, 22.027], [9.027, 4.908, 20.441], [6.34, 6.875, 16.91], [1.377, 3.156, 22.462], [9.072, 10.159, 22.404], [3.773, 1.403, 20.455], [10.124, -0.218, 18.759], [0.84, -0.114, 17.11], [0.851, -0.272, 15.153], [7.779, 1.405, 22.031], [10.439, 10.159, 20.928], [3.821, 3.152, 22.411], [3.829, 8.436, 18.267], [8.17, 1.021, 18.456], [6.301, 4.908, 20.641], [6.632, 3.16, 22.457], [1.38, 6.654, 22.457], [2.276, 7.477, 15.513], [9.072, 3.158, 22.397], [2.642, 9.377, 14.731], [3.773, 4.902, 20.455], [5.801, 6.744, 13.031], [1.055, 1.407, 20.646], [6.633, 6.658, 22.455], [7.835, 3.779, 15.716], [9.274, 7.23, 14.349], [4.179, 6.014, 14.141], [2.416, 6.37, 13.642], [7.896, 2.122, 9.333], [8.939, 4.782, 13.232], [0.566, 2.622, 15.533], [1.126, 3.094, 17.35], [8.891, 0.82, 16.502], [7.755, 6.522, 18.319], [9.056, 1.728, 13.949], [7.689, 6.91, 12.308], [2.393, 8.195, 13.077], [3.876, 4.112, 11.824], [3.798, 8.606, 10.863], [2.247, 4.648, 17.249], [4.74, 1.764, 13.248], [6.429, 3.246, 16.764], [8.737, 2.956, 12.188], [0.616, 1.338, 13.97]]}, "run_times": ["melt and quench of 2 cells with the learned potential PET-MAD, 64 runs (163 atoms): 2,509 to 5,820 s each on 4 vCPUs (AMD EPYC, Intel Xeon).", "r²SCAN relaxation, 128 runs (163 atoms): 96 to 949 s each on 16 vCPUs (AMD EPYC, Intel Xeon).", "HSE06 single point, 4 runs (163 atoms): 372 to 1,101 s each on 16 vCPUs (AMD EPYC, Intel Xeon)."]}